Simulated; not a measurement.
{"formula": "RbTcCl6", "space_group": "R-3m", "property": "band gap", "method": {"name": "HSE06, without phonons or spin–orbit coupling", "program": "The DFT code, with its own PAW data", "known_error": "In our one test on a magnet of a 4d or 5d metal HSE06's gap was about 2 eV wider than the measured one, and in 44 magnetic insulators of 3d metals it missed by 0.7 eV on average."}, "notes": ["The remaining notes are on the crystal's structure and ground state.", "Without a U, r²SCAN+rVV10 can turn an insulating oxide or halide with moments into a metal.", "r²SCAN+rVV10 can give a metal moments that are too large, or that the real one lacks, and can choose the wrong order."], "caution": "The crystal's structure or ground state is in some doubt; see the notes after the results.", "structure": {"cell": {"a": 9.231, "c": 8.499}, "sites": [["Rb", "3a", 0, 0, 0], ["Tc", "3b", 0, 0, 0.5], ["Cl", "18h", 0.1181, 0.8819, 0.658]], "relaxed_in": "r²SCAN+rVV10", "starting_structure": "a calculated one from the Alexandria database"}, "values": {"band_gap_eV": 0.56, "gap_type": null, "least_direct_gap_eV": null}, "ground_state": {"method": "r²SCAN+rVV10", "program": "dft", "energy_above_hull_meV_per_atom": 53, "band_gap_eV": 0.0, "magnetic_order": "ferromagnetic"}, "notes_on_the_results": {"notes": ["By itself the majority spin has a gap of 0.56 eV, and the minority spin one of 1.68.", "The band edges were sought over the whole zone, but the least direct gap wasn't.", "HSE06's state is the lowest that the DFT code found in a search among other orbitals, spin states and valences, in the ground state's cell and magnetic order.", "It lies 11 meV per atom below the state that HSE06 reaches without a search, which has no gap.", "Its electrons have less symmetry than the structure, which wasn't relaxed in that state.", "A distortion would probably widen the gap.", "The search can miss a lower state, and doesn't try orders of the charges or orbitals that need a larger cell.", "The gap is from a k-mesh of 100 points, and changes by under 1% on one of 294.", "The structure was relaxed as a metal's, since r²SCAN+rVV10 leaves it no gap.", "The remaining notes are on the crystal's structure and ground state.", "The Tc ions lie on a symmetry axis and, by a rough count from the net moment, may have their d level partly filled. Uniform strains that split it led to no clearly lower state, but no run started from a Jahn–Teller distortion that alternates from ion to ion. So r²SCAN+rVV10 could have missed a gap that needs such a distortion, or an order of the orbitals or charges."]}, "run_times": {"this_property": ["HSE06 single point (8 atoms, 100 k-points, spin-polarised): 34 s on 16 vCPUs (Intel Xeon).", "HSE06 search for a lower state of the electrons (8 atoms, 100 k-points, spin-polarised): 11 min on 16 vCPUs (Intel Xeon).", "HSE06 single point with a search for the band edges (8 atoms, 100 k-points, spin-polarised): 43 s on 16 vCPUs (Intel Xeon).", "HSE06 single point with a search for the band edges, on a denser k-mesh (8 atoms, 294 k-points, spin-polarised): 2.0 min on 16 vCPUs (Intel Xeon).", "Together these used 3.7 vCPU-hours."]}}